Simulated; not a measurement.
{"reaction": "AuMe(CNMe) → AuMe + CNMe", "what": "Loss of CNMe from methyl(methyl isocyanide)gold as a neutral molecule, in the gas", "ligands": {"Me": "methyl", "CNMe": "methyl isocyanide"}, "about": "Each species is calculated as one uncharged molecule in vacuum, in its lowest form found, whatever its form in a real solid, liquid or vapour. Molecules are chosen to fill series, and some have never been made.", "series": ["Loss of L from AuMeL as a neutral molecule, in the gas"], "method": {"program": "The DFT code, in Gaussian basis sets, with all electrons and scalar relativity (X2C).", "structures": "Shapes, conformers and spins were searched with the learned potential OrbMol-v2. The lowest few of each spin were then relaxed in PBE0-D3(BJ), which also gave the harmonic vibrations. That used x2c-TZVPPall on C and H, and the energies' basis on other atoms.", "energies": "Single points on those structures, each with a search for lower electronic states, in x2c-TZVPPall (quadruple zeta from K on) with added diffuse functions, and with no counterpoise correction. Open shells are unrestricted, and so is a singlet where that lowers it. Each species has the spin that is lowest in ωB97M-V, which is the main method. ωB97M(2) is a double hybrid. Its second-order term can fail badly for a partly filled d shell, above all in the first row.", "CCSD(T)": "On restricted Hartree–Fock orbitals, in x2c-TZVPPall, plus MP2's change on going to x2c-QZVPPall with added diffuse functions. Hf to Hg instead have cc-pwCVTZ-PP and cc-pwCVQZ-PP, with core potentials. The valence is correlated, with any shells just under it, and the rest is frozen. It isn't extrapolated to a complete basis.", "thermal_terms": "An ideal gas at 1 bar, of rigid rotors with PBE0-D3(BJ)'s unscaled harmonic vibrations. The entropy of modes under about 100 cm⁻¹ is damped by Grimme's formula. Only one conformer counts, so entropies and free energies of floppy molecules are rough. All the methods share these terms, and the spin–orbit shift.", "charges_and_bond_orders": "Intrinsic charges and spin populations come from the DFT code's own form of intrinsic atomic orbitals, and bond orders are Wiberg–Mayer indices in similar orbitals.", "spin_orbit_coupling": "Its shift is that of self-consistent two-component PBE0, in a triple-zeta basis with spin–orbit core potentials on heavy atoms. A light degenerate radical has its first-order lowering instead, and a free F, Cl or Br atom has its hydride's shift plus that lowering (an atom's from the DFT code's built-in PBE atom)."}, "check_against_measurements": "On 25 measured binding enthalpies of neutral ligands (mostly CO on transition metals, and amines and ethers on group 13), ωB97M-V is off by a mean of 13 kJ/mol (12%), and misses the marks that were set beforehand. Its changes between like molecules are 52% off, and 23 of the 27 clear ones have the right sign. The other methods' mean errors are PBE0-D3(BJ) 14% (a miss), r²SCAN-D4 17% (a miss), ωB97M(2) 27% (a miss), CCSD(T) 9.9% on 18. CCSD(T)'s leaves out 2 cases with a free Cu atom or opposed spins, withheld by a rule made after this check showed that such values can be far off.", "check_of_the_search": "Of 139 random reactions that were searched again, with 2.5 times the effort and other random starts, 0 of 263 species and 2 of 32 saddles came out over 4 kJ/mol lower. The largest fall in a barrier was 41 kJ/mol (13%). The reaction enthalpies moved by a mean of 0.1 kJ/mol (0.04%). That leaves out 1 whose repeat hadn't ended.", "products_less_reactants": {"enthalpy_at_298_K_kJ_per_mol": {"ωB97M-V": 167.3, "PBE0-D3(BJ)": 180.1, "r²SCAN-D4": 185.2, "ωB97M(2)": 177.3, "CCSD(T)": 164.1}, "agreement": "The 5 values agree on its sign. They span 21 kJ/mol, or 13% of ωB97M-V's.", "its_parts_kJ_per_mol": {"ωB97M-V electronic energy": 168.0, "spin–orbit shift": 5.1, "PBE0-D3(BJ) zero-point energy": -5.6, "heating to 298 K": -0.1}, "PBE0-D3(BJ)_entropy_at_298_K_J_per_mol_K": 141, "ωB97M-V_Gibbs_energy_at_1_bar_kJ_per_mol": {"298 K": 125, "500 K": 95, "700 K": 65}, "D3(BJ)_dispersion's_part_of_PBE0's_value_kJ_per_mol": 5.0}, "the_broken_bond_in_PBE0-D3(BJ)": {"ligand": "CNMe", "distances_Å": {"Au–C": 1.957}, "bond_order": 0.61, "relaxed_force_constant_N_per_m": 236, "ligand's_intrinsic_charge_e": 0.07, "ligand's_Bader_charge_e": 0.12, "electronic_energy_to_part_the_unrelaxed_fragments_kJ_per_mol": 186, "their_relaxation_afterwards_kJ_per_mol": {"the rest": -5, "the ligand": 0}}, "ceilings_on_the_rate": {"method": "A rough ceiling, as no path was searched: the equilibrium constant, times the rate at which the two products would rejoin if every collision of hard spheres 5 Å across did so, and at most kT/h. A barrier to rejoining, a change of spin or the need to line up makes the real rate lower, perhaps by powers of ten. It's the forward rate alone, in the high-pressure limit, so a small molecule at a reactor's pressure can be far slower, and a surface far faster. The rates aren't checked against measurements, and an error of 10 kJ/mol changes one 8-fold at 300 °C. The methods share their entropies, whose error can be tenfold too, and isn't in the spread.", "200 °C": {"log10_of_the_rate_per_s": {"ωB97M-V": -1.1, "PBE0-D3(BJ)": -2.5, "r²SCAN-D4": -3.1, "ωB97M(2)": -2.2, "CCSD(T)": -0.7}, "spread_across_methods_in_powers_of_ten": 2.3, "in_ωB97M-V": {"set_by": "the products' parting", "ΔH_kJ_per_mol": 165, "log10_of_the_prefactor_of_exp(−ΔH/RT)_per_s": 17.1}}, "300 °C": {"log10_of_the_rate_per_s": {"ωB97M-V": 2.2, "PBE0-D3(BJ)": 1.0, "r²SCAN-D4": 0.5, "ωB97M(2)": 1.2, "CCSD(T)": 2.4}, "spread_across_methods_in_powers_of_ten": 1.9, "in_ωB97M-V": {"set_by": "the products' parting", "ΔH_kJ_per_mol": 163, "log10_of_the_prefactor_of_exp(−ΔH/RT)_per_s": 17.0}}, "400 °C": {"log10_of_the_rate_per_s": {"ωB97M-V": 4.4, "PBE0-D3(BJ)": 3.4, "r²SCAN-D4": 3.0, "ωB97M(2)": 3.6, "CCSD(T)": 4.7}, "spread_across_methods_in_powers_of_ten": 1.6, "in_ωB97M-V": {"set_by": "the products' parting", "ΔH_kJ_per_mol": 162, "log10_of_the_prefactor_of_exp(−ΔH/RT)_per_s": 17.0}}}, "species": [{"species": "AuMe(CNMe)", "name": "methyl(methyl isocyanide)gold", "formula": "C3H6AuN", "spin": "singlet", "starts_relaxed": {"by the learned potential": 48, "by DFT, until clearly higher": 1}, "in_PBE0-D3(BJ)": {"bonds_to_the_centre": [{"ligand": "Me", "count": 1, "distances_Å": {"Au–C": 2.041}, "bond_order": 0.69, "relaxed_force_constant_N_per_m": 259, "ligand's_intrinsic_charge_e": -0.46}, {"ligand": "CNMe", "count": 1, "distances_Å": {"Au–C": 1.957}, "bond_order": 0.61, "relaxed_force_constant_N_per_m": 236, "ligand's_intrinsic_charge_e": 0.07}], "angles_degrees": {"C–Au–C": [180]}, "centre's_charge_e": {"intrinsic": 0.39, "Bader": 0.17}, "dipole_moment_D": 7.15, "highest_filled_level_eV": -6.53, "orbital_gap_eV": 5.8, "zero_point_energy_kJ_per_mol": 218.2, "entropy_at_298_K_J_per_mol_K": 363, "strongest_harmonic_infrared_bands_[cm⁻¹,km/mol]": [[743, 31], [1481, 25], [2320, 618], [3026, 37], [3102, 31]], "atoms_Å": "Au 0.000 0.000 0.000; C 1.614 -0.388 -1.187; H 2.516 0.090 -0.794; H 1.810 -1.462 -1.255; H 1.458 -0.014 -2.203; C -1.549 0.375 1.137; N -2.467 0.598 1.807; C -3.581 0.866 2.624; H -3.808 1.932 2.598; H -4.444 0.306 2.265; H -3.362 0.571 3.650"}}, {"species": "AuMe", "name": "methylgold", "formula": "CH3Au", "spin": "singlet", "spins_tried": ["singlet", "triplet"], "starts_relaxed": {"by the learned potential": 22, "by DFT, until clearly higher": 10}, "in_PBE0-D3(BJ)": {"bonds_to_the_centre": [{"ligand": "Me", "count": 1, "distances_Å": {"Au–C": 2.001}, "bond_order": 1.03, "relaxed_force_constant_N_per_m": 252, "ligand's_intrinsic_charge_e": -0.14}], "centre's_charge_e": {"intrinsic": 0.14, "Bader": -0.01}, "dipole_moment_D": 0.39, "highest_filled_level_eV": -7.04, "orbital_gap_eV": 4.98, "zero_point_energy_kJ_per_mol": 93.6, "entropy_at_298_K_J_per_mol_K": 258, "strongest_harmonic_infrared_bands_[cm⁻¹,km/mol]": [[801, 59], [1202, 40], [1441, 2], [3059, 10], [3169, 2]], "atoms_Å": "Au 0.000 0.000 0.000; C -0.574 1.166 -1.521; H -1.550 1.582 -1.271; H -0.629 0.545 -2.413; H 0.170 1.953 -1.635"}}, {"species": "CNMe", "name": "methyl isocyanide", "formula": "C2H3N", "smiles": "[C-]#[N+]C", "spin": "singlet"}], "run_times": ["search over shapes, conformers and spins, with the learned potential OrbMol-v2, 3 runs (5 to 11 atoms): 15 to 48 s each on 4 vCPUs (AMD EPYC, Intel Xeon).", "PBE0-D3(BJ) relaxations and vibrations, in the DFT code, 3 runs (5 to 11 atoms): 20 to 449 s each on 4 vCPUs (AMD EPYC).", "single points in four functionals, with PBE0's charges and bond orders, in the DFT code, 3 runs (5 to 11 atoms): 32 to 147 s each on 4 vCPUs (AMD EPYC).", "PBE0 single points without and with spin–orbit coupling, in the DFT code, 3 runs (5 to 11 atoms): 3 to 13 s each on 4 vCPUs (AMD EPYC).", "CCSD(T) in a triple-zeta basis, and MP2 in a quadruple-zeta one, in the DFT code (11 atoms): 79 s on 16 vCPUs (AMD EPYC).", "CCSD(T) in a triple-zeta basis, and MP2 in a quadruple-zeta one, in the DFT code (5 atoms): 19 s on 8 vCPUs (AMD EPYC).", "CCSD(T) in a triple-zeta basis, and MP2 in a quadruple-zeta one, in the DFT code (6 atoms): 10 s on 4 vCPUs (AMD EPYC).", "PBE0-D3(BJ) single points of the two unrelaxed fragments, in the DFT code (5 atoms): 14 s on 4 vCPUs (AMD EPYC)."]}